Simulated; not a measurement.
{"formula": "CdZnSe2", "space_group": "P3m1", "property": "electric field gradients and quadrupole couplings", "method": {"name": "r²SCAN+rVV10", "program": "dft", "known_error": "In our tests on 74 crystals, 83 quadrupole couplings of various elements lay typically 10% from the measured ones, and within 25% four times in five, though small ones can be far off."}, "notes": ["The gradients are for atoms at rest. Vzz is the tensor's principal value of largest size. A coupling is the size of eQVzz/h, for the isotope's tabulated quadrupole moment Q (Stone, IAEA, INDC(NDS)-0833, 2021). A site's number counts its element's sites in the structure's order.", "The remaining notes are on the crystal's structure and ground state.", "The gap in r²SCAN+rVV10 is typically 20 to 30% too narrow, by our tests."], "structure": {"cell": {"a": 4.13, "c": 6.857}, "sites": [["Cd", "1a", 0, 0, 0], ["Zn", "1b", "1/3", "2/3", 0.492], ["Se", "1a", 0, 0, 0.3836], ["Se", "1b", "1/3", "2/3", 0.8476]], "relaxed_in": "r²SCAN+rVV10", "starting_structure": "a calculated one from the Open Quantum Materials Database"}, "values": {"sites": {"Cd": {"Vzz_1e21_V_per_m2": -0.88, "asymmetry": 0.0}, "Zn": {"Vzz_1e21_V_per_m2": -0.56, "asymmetry": 0.0, "Vzz_axis": "along c (towards a neighbouring Se)", "isotope": "67Zn", "quadrupole_coupling_size_MHz": 1.66, "highest_NQR_line_MHz": 0.497}, "Se1": {"Vzz_1e21_V_per_m2": -2.06, "asymmetry": 0.0}, "Se2": {"Vzz_1e21_V_per_m2": 6.0, "asymmetry": 0.0}}}, "ground_state": {"method": "r²SCAN+rVV10", "program": "dft", "energy_above_hull_meV_per_atom": 29, "magnetic_order": "none"}, "notes_on_the_results": {"notes": ["The remaining notes are on the crystal's structure and ground state.", "Another structure of this formula, one built by analogy in space group I-42d, lies 25 meV per atom below the crystal."]}, "run_times": {"this_property": ["r²SCAN+rVV10 single point with electric field gradients (4 atoms, 450 k-points): 11 s on 4 vCPUs (AMD EPYC)."]}}